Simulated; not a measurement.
{"formula": "Bi3SCl7", "space_group": "P3m1", "property": "spin–orbit splittings at the band edges", "method": {"name": "r²SCAN with spin–orbit coupling", "program": "dft", "known_error": "In our tests on 11 semiconductors with no atom heavier than tellurium, r²SCAN's split-off energies were typically 5% under the measured ones (in Carrier and Wei, arXiv:cond-mat/0403409), while its gaps are usually too narrow, and its spin splittings have had only one test against measurement (Sakano et al., arXiv:1205.3005)."}, "notes": ["The bands, and so the gap, were made self-consistent with spin–orbit coupling, with no atom moved.", "Coordinates of k are in the reciprocal axes of the conventional cell.", "The remaining notes are on the crystal's structure and ground state.", "Without spin–orbit coupling, the gap in r²SCAN+rVV10 of a compound of Pb, Bi or Po can be far wider than the real one, as it is in PbTe and Bi₂Te₃.", "With spin–orbit coupling a gap in r²SCAN+rVV10 is usually too narrow, so it needn't be nearer the real one than the gap without."], "structure": {"cell": {"a": 7.978, "c": 5.975}, "sites": [["Bi", "3d", 0.1621, 0.8379, 0], ["S", "1a", 0, 0, 0.2503], ["Cl", "1b", "1/3", "2/3", 0.7167], ["Cl", "3d", 0.4981, 0.5019, 0.2451], ["Cl", "3d", 0.8371, 0.1629, 0.7396]], "relaxed_in": "r²SCAN+rVV10", "starting_structure": "a calculated one from the Alexandria database"}, "values": {"r²SCAN_gap_without_the_coupling_eV": 2.87, "r²SCAN_gap_with_the_coupling_eV": 2.14, "valence_top_at": "K", "conduction_bottom_at": "near k = (0.02, 0, 0.5)", "valence_spin_splitting_meV": 8, "conduction_spin_splitting_meV": 13, "conduction_spin_splitting_coefficient_α_eV_Å": 0.33}, "ground_state": {"method": "r²SCAN+rVV10", "program": "dft", "energy_above_hull_meV_per_atom": 43, "magnetic_order": "none"}, "notes_on_the_results": {"notes": ["Without the coupling, neither edge is a threefold level that lies clear of the other bands, so no split-off energy is given.", "Spins at the valence edge: the band's two branches lie 7.6 meV apart. The edge is a valley away from the k-points at which time reversal makes them meet, so it has no linear coefficient. Of such points the band comes nearest to the edge at L, 50 meV lower, near which its branches part by 2αk, with α of 0.07 eV Å roughly along [0 0 1] and next to nothing across it.", "Spins at the conduction edge: the band's two branches lie 13 meV apart. The edge lies 0.019 Å⁻¹ from A, where time reversal makes them meet, and 3.5 meV lower than the band there. Near A they part by 2αk, with a linear coefficient α of 0.33 eV Å across [0 0 1] and next to nothing along it. The spins circle round the point at right angles to k, in Rashba's pattern. Their component along any one axis makes up at most 50% of their squared length, with each direction of k weighted by its splitting squared. Rashba's pattern makes up 100% of the spins' squared length, with the same weights."]}, "run_times": {"this_property": ["r²SCAN single point, 2 runs (11 atoms): 16 s (36 k-points) and 20 s (144 k-points) on 4 vCPUs.", "r²SCAN single point with band energies, 3 runs (11 atoms, 36 k-points): from 12 s (bands at 6 k-points) to 49 s (bands at 52 k-points) on 4 vCPUs (Intel Xeon), summing to 84 s.", "r²SCAN+SOC single point with band energies (11 atoms, 36 k-points, with a search for the band edges over many further k-points): 29 s on 16 vCPUs (AMD EPYC).", "Together these used 16 vCPU-minutes."]}}